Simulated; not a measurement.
{"formula": "UOBr4", "space_group": "I4/m", "property": "Bader charges", "method": {"name": "r²SCAN+rVV10, with Bader's analysis of the density", "program": "our DFT code", "known_error": "In our tests on over 100 crystals, our DFT code's and VASP's mean charges of an element differed by 0.01 e in the median, and by about 0.3 e at most, in perchlorates, where our DFT code's match a calculation with all the electrons."}, "notes": ["A Bader charge is not an oxidation state: in a salt it's usually smaller, and in an alloy it also counts how the atoms share the space.", "Our own script averages the atoms' charges, and gives any maximum of the density on a bond between two like atoms of a non-metal or metalloid to those atoms.", "The values leave out spin–orbit coupling.", "The remaining notes are on the crystal's structure and ground state.", "Where empty 5f levels set the gap, that in r²SCAN+rVV10 can be far narrower than a hybrid functional's, and we haven't tested it against measurement.", "With spin–orbit coupling a gap in r²SCAN+rVV10 is usually too narrow, so it needn't be nearer the real one than the gap without."], "structure": {"cell": {"a": 9.433, "c": 4.08}, "sites": [["U", "2a", 0, 0, 0], ["O", "2b", 0, 0, 0.5], ["Br", "8h", 0.0729, 0.2694, 0]], "relaxed_in": "r²SCAN+rVV10", "starting_structure": "a calculated one, made by putting other elements into a structure from the Materials Project or the Crystallography Open Database and relaxing it with the learned potential PET-OMat"}, "values": {"mean_charges_e": {"U": 2.56, "O": -1.02, "Br": -0.38}, "mean_basin_volumes_Å3": {"U": 16.5, "O": 15.3, "Br": 37.4}}, "ground_state": {"method": "r²SCAN+rVV10", "program": "our DFT code", "energy_above_hull_meV_per_atom": 9, "magnetic_order": "none"}, "run_times": {"this_property": ["Our DFT code, r²SCAN+rVV10 single point with Bader charges (6 atoms, 192 k-points): 23 s on 4 vCPUs (AMD EPYC)."]}}